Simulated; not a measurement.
{"fragment": "CCCHCCC", "formula": "C6H", "face": "Mo(321)", "about": "Part of a network of reactions for the thermal atomic layer deposition of Mo on itself. The slab was cut from the crystal at rev-vdW-DF2's lattice (a = 3.149 Å), and is 8.2 Å thick, with its lowest 45% of atoms held. It has narrow (110) terraces, between close-packed steps. In rev-vdW-DF2's tests of this slab with Cl, CO and an adatom, a finer k-mesh than the energies' moved an energy of adsorption by up to 0.02 eV (0.9%), a wider cell (where the site was the same) by 0.010 eV (0.5%), and more held layers by 0.007 eV (0.4%), where the percentages are of those energies' mean size.", "method": "Plane-wave PAW DFT. rev-vdW-DF2 made the structures and vibrations, from starts that learned potentials proposed, and r²SCAN+rVV10, optB88-vdW and RPBE are single points on those structures. optB88-vdW is close kin to rev-vdW-DF2, so their agreement shows little, and RPBE has no dispersion, so it binds large fragments too weakly. A star marks what is adsorbed. Each fragment is alone in its cell on a clean face, where a film that grows is crowded and rough. Energies are electronic, with no zero-point energy unless they say so. The slab is Mo66, with its lowest 30 atoms held, in a cell of 1.11 nm² by 25 Å, with a dipole correction. Its k-mesh is 2×2 shifted for structures and 3×3 for energies, which are extrapolated from a Gaussian smearing of 0.2 eV. Each energy had a search for lower electronic states. rev-vdW-DF2's also tested for a magnet, and the other methods have spin only where it found one. Free molecules and solids were relaxed in rev-vdW-DF2 too, in cells and meshes of their own, and each method has one cutoff for them and the slab. Atoms count as bonded within 1.22 times the sum of their covalent radii plus 0.1 Å, and hollows of different stacking aren't told apart. Wavenumbers are with the slab held still, so by the reduced mass the stretch of a bond to one of its atoms is too low, by up to about half where that atom is much the lighter.", "search": "The learned potential PET-MAD relaxed 112 starts, which were made by docking it at random sites. It then tried 96 changes to the lowest. Another learned potential relaxed 144 more starts. DFT relaxed 5 of the proposed structures.", "known_errors": ["Against 9 binding energies of H, O and small molecules on Ru, Rh and Ir, derived from measurements, the mean absolute error was 0.33 eV (29% of the mean size) in rev-vdW-DF2, 0.49 (43%) in r²SCAN+rVV10, 0.33 (29%) in optB88-vdW and 0.29 (25%) in RPBE. In rev-vdW-DF2, all of them were too strong. RPBE's error is mostly that of NH₃ and two alkanes, which it binds too weakly or not at all. In rev-vdW-DF2, 7 differences between them of over 0.2 eV (0.61 on average) were 25% off, and 100% had the right sign. So rev-vdW-DF2 missed our pass mark (0.2 eV and 25%, with differences under 50% off and 85% right in sign). Trends between faces are barely tested. No measured case had a halogen, a precursor or a large ligand, or was on Mo or a compound.", "A random 75 early fragments were searched again, about three times as hard and from another seed. In rev-vdW-DF2 that found a state over 0.1 eV lower (3% of a mean formation energy) in 6 of them, by at most 0.8 eV. The larger ones among them had had about 50 to 65 starts on PET-MAD, where later ones have 112."], "formation_energy_eV": {"reaction": "6 CH4(g) → CCCHCCC* + 11.5 H2(g)", "rev-vdW-DF2": 5.87, "r²SCAN+rVV10": 6.59, "optB88-vdW": 6.05, "RPBE": 7.84, "range": "1.97 eV, 30% of their mean size (0.72 eV without RPBE)", "signs": "agree"}, "in_rev-vdW-DF2": {"bonded": "C to 3 Mo (×2); C to 2 Mo (×2); C to 1 Mo; C to 4 Mo", "bonds_to_the_slab_Å": {"C1–Mo(s)": [2.02, 2.26, 2.41], "C2–Mo(s)": [2.27, 2.36], "C3–Mo(s)": [2.19, 2.29], "C4–Mo(s)": [2.38], "C6–Mo(s)": [2.32, 2.33, 2.42, 2.51], "C7–Mo(s)": [2.0, 2.15, 2.19]}, "own_bonds_Å": {"C1–C2": 1.32, "C2–C3": 1.37, "C3–C4": 1.4, "C4–H5": 1.1, "C4–C6": 1.44, "C6–C7": 1.41}, "bader_charge_e": -2.69, "bader_charges_e": {"C1": -0.58, "C2": -0.42, "C3": -0.36, "C4": -0.06, "H5": 0.06, "C6": -0.49, "C7": -0.85}, "work_function_eV": {"clean": 4.45, "with_it": 4.54}, "d_band_centre_of_the_bonded_atoms_when_clean_eV": -0.19, "largest_move_of_a_slab_atom_Å": 0.18, "wavenumbers_cm-1": "220 252 270 299 308 332 371 420 426 458 499 546 643 790 938 1008 1197 1316 1428 1676 3018", "poses_and_their_eV_above_it_on_the_structures_mesh": [["C to 4 Mo (×2); C to 3 Mo (×2); C to 1 Mo; C to 2 Mo", -0.04], ["C to 3 Mo (×2); C to 2 Mo (×2); C to 1 Mo; C to 4 Mo", 0.0], ["C to 4 Mo (×2); C to 3 Mo (×2); C to 2 Mo; C to 1 Mo", 0.05], ["C to 4 Mo; C to 3 Mo (×4); C to 2 Mo", 0.18], ["C to 3 Mo (×3); C to 4 Mo (×2); C to 1 Mo", 0.46]], "structure_Å": "C1 0.00 0.00 1.30; C2 -1.29 0.22 1.47; C3 -2.57 -0.03 1.03; C4 -3.89 0.27 1.36; H5 -4.15 0.81 2.29; C6 -4.93 -0.16 0.46; C7 -6.33 -0.02 0.62; Mo(s) -1.29 -0.70 -0.61; Mo(s) -8.28 -0.10 0.17; Mo(s) -0.34 1.85 0.05; Mo(s) -3.26 1.33 -0.67; Mo(s) -6.16 0.69 -1.45; Mo(s) -4.17 -1.23 -1.47; Mo(s) -6.17 -2.06 -0.03"}, "run_times": ["a search for a fragment's poses with the learned potential PET-MAD (73 atoms): 311 s on 16 vCPUs (Intel Xeon).", "relaxations with a learned potential, and not DFT (73 atoms): 20 s on one shared H100.", "rev-vdW-DF2 relaxation of a slab, 6 runs (66 to 73 atoms): 29 to 110 s each on 16 vCPUs (AMD EPYC, Intel Xeon).", "rev-vdW-DF2 single point on a slab, with a search for lower electronic states, 4 runs (66 to 73 atoms): 16 to 669 s each on 16 vCPUs (AMD EPYC, Intel Xeon).", "r²SCAN+rVV10 single point on a slab, with a search for lower electronic states, 2 runs (66 to 73 atoms): 117 to 306 s each on 16 vCPUs (AMD EPYC, Intel Xeon).", "optB88-vdW single point on a slab, with a search for lower electronic states, 2 runs (66 to 73 atoms): 36 to 73 s each on 16 vCPUs (AMD EPYC).", "RPBE single point on a slab, with a search for lower electronic states, 2 runs (66 to 73 atoms): 34 to 46 s each on 16 vCPUs (AMD EPYC).", "rev-vdW-DF2 force constants of an adsorbate by finite differences in the DFT code, 2 runs (73 atoms): 313 to 362 s each on 16 vCPUs (AMD EPYC)."]}